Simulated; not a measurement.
{"formula": "Ga4Al2O9", "space_group": "P-3c1", "property": "infrared spectrum", "method": {"name": "r²SCAN, from the harmonic vibrations at Γ and the Born charges", "program": "dft", "known_error": "In our tests of r²SCAN on 200 measured infrared and Raman lines of 41 crystals, half of the frequencies were within 1.6% and nine in ten within 7%, soft ones worst, but no intensity was compared with a measurement."}, "notes": ["By symmetry, the optical modes are 7A1g + 15Eg, seen in Raman spectra alone; 7A2u + 14Eu, seen in infrared spectra alone; and 7A1u + 8A2g, seen in neither.", "Only a few kinds of bond are examined in naming a mode's motion, so it may also stretch others.", "The lines are at their harmonic, transverse frequencies. Stability away from Γ wasn't calculated. Intensities are areas, averaged over directions and for a mole of the formula as it's written. A relative one has the largest as 100, and is null where symmetry forbids the line. Brackets give the direction of the field that is absorbed. Only the main shares of the kinetic energy are given.", "The remaining notes are on the crystal's structure and ground state.", "The gap in r²SCAN is typically 20 to 30% too narrow, by our tests."], "structure": {"cell": {"a": 4.91, "c": 13.298}, "sites": [["Ga", "4d", "1/3", "2/3", 0.0228], ["Ga", "4d", "1/3", "2/3", 0.3121], ["Al", "4c", 0, 0, 0.1482], ["O", "6f", 0.2948, 0, 0.25], ["O", "12g", 0.0287, 0.3517, 0.9153]], "relaxed_in": "r²SCAN", "starting_structure": "a calculated one from the Alexandria database"}, "values": {"infrared_active_lines": 21, "strongest_line_cm-1": 523, "its_intensity_km_per_mol": 4214, "total_intensity_km_per_mol": 11399, "highest_polar_longitudinal_frequency_cm-1": 780, "lines": [{"frequency_cm-1": 99, "symmetry": "Eg", "relative_intensity": null, "raman_active": true, "kinetic_energy": "Ga 63%, O 26%"}, {"frequency_cm-1": 107, "symmetry": "Eu (⊥ c)", "relative_intensity": 0, "raman_active": false, "kinetic_energy": "Ga 68%, O 23%"}, {"frequency_cm-1": 163, "symmetry": "A1g", "relative_intensity": null, "raman_active": true, "kinetic_energy": "Ga 98%"}, {"frequency_cm-1": 166, "symmetry": "A2g", "relative_intensity": null, "raman_active": false, "kinetic_energy": "Ga 96%"}, {"frequency_cm-1": 177, "symmetry": "Eu (⊥ c)", "relative_intensity": 0, "raman_active": false, "kinetic_energy": "Ga 88%"}, {"frequency_cm-1": 177, "symmetry": "A1u", "relative_intensity": null, "raman_active": false, "kinetic_energy": "Ga 83%, O 17%"}, {"frequency_cm-1": 204, "symmetry": "Eg", "relative_intensity": null, "raman_active": true, "kinetic_energy": "Ga 71%, O 17%"}, {"frequency_cm-1": 207, "symmetry": "A2g", "relative_intensity": null, "raman_active": false, "kinetic_energy": "Ga 84%"}, {"frequency_cm-1": 213, "symmetry": "A2u (∥ c)", "relative_intensity": 9, "raman_active": false, "kinetic_energy": "Ga 50%, Al 28%, O 22%"}, {"frequency_cm-1": 247, "symmetry": "A1g", "relative_intensity": null, "raman_active": true, "kinetic_energy": "Ga 93%"}, {"frequency_cm-1": 248, "symmetry": "Eu (⊥ c)", "relative_intensity": 0, "raman_active": false, "kinetic_energy": "Ga 88%"}, {"frequency_cm-1": 259, "symmetry": "A2g", "relative_intensity": null, "raman_active": false, "kinetic_energy": "Al 64%, O 26%"}, {"frequency_cm-1": 262, "symmetry": "A1u", "relative_intensity": null, "raman_active": false, "kinetic_energy": "Ga 76%, Al 16%"}, {"frequency_cm-1": 271, "symmetry": "Eg", "relative_intensity": null, "raman_active": true, "kinetic_energy": "Ga 87%"}, {"frequency_cm-1": 292, "symmetry": "Eg", "relative_intensity": null, "raman_active": true, "kinetic_energy": "Ga 92%"}, {"frequency_cm-1": 297, "symmetry": "A2u (∥ c)", "relative_intensity": 26, "raman_active": false, "kinetic_energy": "Ga 64%, O 34%"}, {"frequency_cm-1": 319, "symmetry": "Eu (⊥ c)", "relative_intensity": 12, "raman_active": false, "kinetic_energy": "O 72%, Ga 23%"}, {"frequency_cm-1": 336, "symmetry": "Eg", "relative_intensity": null, "raman_active": true, "kinetic_energy": "O 80%"}, {"frequency_cm-1": 338, "symmetry": "Eu (⊥ c)", "relative_intensity": 38, "raman_active": false, "kinetic_energy": "O 69%, Ga 25%", "motion": "stretches Ga–O"}, {"frequency_cm-1": 342, "symmetry": "Eg", "relative_intensity": null, "raman_active": true, "kinetic_energy": "O 63%, Al 18%, Ga 18%"}, {"frequency_cm-1": 351, "symmetry": "Eg", "relative_intensity": null, "raman_active": true, "kinetic_energy": "O 72%, Ga 22%"}, {"frequency_cm-1": 371, "symmetry": "A2u (∥ c)", "relative_intensity": 29, "raman_active": false, "kinetic_energy": "Al 44%, O 39%, Ga 17%"}, {"frequency_cm-1": 378, "symmetry": "Eu (⊥ c)", "relative_intensity": 0, "raman_active": false, "kinetic_energy": "O 66%, Ga 18%, Al 16%"}, {"frequency_cm-1": 379, "symmetry": "Eg", "relative_intensity": null, "raman_active": true, "kinetic_energy": "O 77%, Al 19%"}, {"frequency_cm-1": 401, "symmetry": "Eu (⊥ c)", "relative_intensity": 17, "raman_active": false, "kinetic_energy": "O 66%, Al 28%"}, {"frequency_cm-1": 415, "symmetry": "Eg", "relative_intensity": null, "raman_active": true, "kinetic_energy": "O 68%, Al 25%"}, {"frequency_cm-1": 420, "symmetry": "A1g", "relative_intensity": null, "raman_active": true, "kinetic_energy": "O 51%, Al 49%"}, {"frequency_cm-1": 424, "symmetry": "Eu (⊥ c)", "relative_intensity": 1, "raman_active": false, "kinetic_energy": "O 55%, Al 35%"}, {"frequency_cm-1": 437, "symmetry": "A1u", "relative_intensity": null, "raman_active": false, "kinetic_energy": "Al 40%, O 35%, Ga 24%"}, {"frequency_cm-1": 452, "symmetry": "Eg", "relative_intensity": null, "raman_active": true, "kinetic_energy": "O 78%", "motion": "stretches Ga–O"}, {"frequency_cm-1": 466, "symmetry": "Eu (⊥ c)", "relative_intensity": 3, "raman_active": false, "kinetic_energy": "O 80%"}, {"frequency_cm-1": 477, "symmetry": "A2g", "relative_intensity": null, "raman_active": false, "kinetic_energy": "O 86%"}, {"frequency_cm-1": 489, "symmetry": "A2u (∥ c)", "relative_intensity": 0, "raman_active": false, "kinetic_energy": "O 88%"}, {"frequency_cm-1": 489, "symmetry": "Eg", "relative_intensity": null, "raman_active": true, "kinetic_energy": "O 57%, Al 37%"}, {"frequency_cm-1": 491, "symmetry": "A1u", "relative_intensity": null, "raman_active": false, "kinetic_energy": "O 71%, Al 22%"}, {"frequency_cm-1": 497, "symmetry": "A2g", "relative_intensity": null, "raman_active": false, "kinetic_energy": "O 99%"}, {"frequency_cm-1": 502, "symmetry": "Eu (⊥ c)", "relative_intensity": 0, "raman_active": false, "kinetic_energy": "O 75%, Al 23%", "motion": "stretches Ga–O and Al–O"}, {"frequency_cm-1": 508, "symmetry": "Eg", "relative_intensity": null, "raman_active": true, "kinetic_energy": "O 64%, Al 34%", "motion": "stretches Al–O and Ga–O"}, {"frequency_cm-1": 518, "symmetry": "A1g", "relative_intensity": null, "raman_active": true, "kinetic_energy": "O 67%, Al 28%"}, {"frequency_cm-1": 523, "symmetry": "Eu (⊥ c)", "relative_intensity": 100, "raman_active": false, "kinetic_energy": "O 59%, Al 41%", "motion": "stretches Al–O and Ga–O"}, {"frequency_cm-1": 555, "symmetry": "A2u (∥ c)", "relative_intensity": 26, "raman_active": false, "kinetic_energy": "O 93%", "motion": "stretches Ga–O and Al–O"}, {"frequency_cm-1": 586, "symmetry": "A1g", "relative_intensity": null, "raman_active": true, "kinetic_energy": "O 99%", "motion": "stretches Ga–O"}, {"frequency_cm-1": 590, "symmetry": "Eu (⊥ c)", "relative_intensity": 8, "raman_active": false, "kinetic_energy": "O 94%", "motion": "stretches Ga–O"}, {"frequency_cm-1": 599, "symmetry": "A2g", "relative_intensity": null, "raman_active": false, "kinetic_energy": "O 98%", "motion": "stretches Ga–O"}, {"frequency_cm-1": 609, "symmetry": "A1u", "relative_intensity": null, "raman_active": false, "kinetic_energy": "O 95%", "motion": "stretches Ga–O"}, {"frequency_cm-1": 614, "symmetry": "A2u (∥ c)", "relative_intensity": 0, "raman_active": false, "kinetic_energy": "O 99%", "motion": "stretches Ga–O"}, {"frequency_cm-1": 618, "symmetry": "Eu (⊥ c)", "relative_intensity": 0, "raman_active": false, "kinetic_energy": "O 95%", "motion": "stretches Ga–O"}, {"frequency_cm-1": 622, "symmetry": "Eg", "relative_intensity": null, "raman_active": true, "kinetic_energy": "O 92%", "motion": "stretches Ga–O"}, {"frequency_cm-1": 654, "symmetry": "A1g", "relative_intensity": null, "raman_active": true, "kinetic_energy": "O 99%", "motion": "stretches Al–O and Ga–O"}, {"frequency_cm-1": 657, "symmetry": "A1u", "relative_intensity": null, "raman_active": false, "kinetic_energy": "O 99%", "motion": "stretches Al–O and Ga–O"}, {"frequency_cm-1": 673, "symmetry": "Eg", "relative_intensity": null, "raman_active": true, "kinetic_energy": "O 95%", "motion": "stretches Ga–O and Al–O"}, {"frequency_cm-1": 688, "symmetry": "Eu (⊥ c)", "relative_intensity": 0, "raman_active": false, "kinetic_energy": "O 98%", "motion": "stretches Ga–O"}, {"frequency_cm-1": 706, "symmetry": "Eg", "relative_intensity": null, "raman_active": true, "kinetic_energy": "O 97%", "motion": "stretches Ga–O"}, {"frequency_cm-1": 718, "symmetry": "A2g", "relative_intensity": null, "raman_active": false, "kinetic_energy": "O 99%", "motion": "stretches Ga–O"}, {"frequency_cm-1": 721, "symmetry": "A2u (∥ c)", "relative_intensity": 0, "raman_active": false, "kinetic_energy": "O 95%", "motion": "stretches Ga–O"}, {"frequency_cm-1": 745, "symmetry": "A1g", "relative_intensity": null, "raman_active": true, "kinetic_energy": "O 81%, Al 16%", "motion": "stretches Ga–O and Al–O"}, {"frequency_cm-1": 748, "symmetry": "A1u", "relative_intensity": null, "raman_active": false, "kinetic_energy": "O 75%, Al 17%", "motion": "stretches Ga–O"}, {"frequency_cm-1": 756, "symmetry": "A2g", "relative_intensity": null, "raman_active": false, "kinetic_energy": "O 72%, Al 21%", "motion": "stretches Al–O and Ga–O"}]}, "ground_state": {"method": "r²SCAN", "program": "dft", "energy_above_hull_meV_per_atom": 20, "magnetic_order": "none"}, "notes_on_the_results": {"notes": ["The Born charges, as means over directions and each element's atoms, are 3.22 for Ga, 3.09 for Al and −2.12 for O. A line's dipole needn't follow from the mean Born charges, since their principal values run from −2.54 to −1.65 for O."]}, "run_times": {"this_property": ["r²SCAN DFPT Γ-point phonons, permittivity and Born charges with their ground state (30 atoms, 50 k-points, further k-points of its own for the field's response): 3.2 min on 4 vCPUs (Intel Xeon 6975P-C)."]}}